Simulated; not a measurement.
{"formula": "Ca2Cu3Al", "space_group": "P6_3/mmc", "property": "Bader charges", "method": {"name": "r²SCAN, with Bader's analysis of the density", "program": "our DFT code", "known_error": "In our tests on over 100 crystals, our DFT code's and VASP's mean charges of an element differed by 0.01 e in the median, and by about 0.3 e at most, in perchlorates, where our DFT code's match a calculation with all the electrons."}, "notes": ["A Bader charge is not an oxidation state: in a salt it's usually smaller, and in an alloy it also counts how the atoms share the space.", "Our own script averages the atoms' charges, and gives any maximum of the density on a bond between two like atoms of a non-metal or metalloid to those atoms.", "Electrons between the atoms, as in an electride, count as an atom's unless the density has a maximum there."], "structure": {"cell": {"a": 5.453, "c": 8.413}, "sites": [["Ca", "4f", "1/3", "2/3", 0.058], ["Cu", "6h", 0.8353, 0.6706, 0.25], ["Al", "2a", 0, 0, 0]], "relaxed_in": "r²SCAN", "starting_structure": "a calculated one from the Alexandria database"}, "values": {"mean_charges_e": {"Ca": 1.29, "Cu": -0.93, "Al": 0.2}, "mean_basin_volumes_Å3": {"Ca": 13.8, "Cu": 21.0, "Al": 17.5}}, "ground_state": {"method": "r²SCAN", "program": "our DFT code", "energy_above_hull_meV_per_atom": 42, "magnetic_order": "none"}, "run_times": {"this_property": ["Our DFT code, r²SCAN single point with Bader charges (12 atoms, 486 k-points): 28 s on 4 vCPUs (AMD EPYC)."]}}